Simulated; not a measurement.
{"formula": "Ho6FeSb2", "space_group": "P-62m", "property": "electric field gradients and quadrupole couplings", "method": {"name": "r²SCAN+rVV10", "program": "our DFT code", "known_error": "In our tests on 74 crystals, none a known magnet or with a U, 83 quadrupole couplings lay typically 10% from the measured ones, but small ones can be far off, and in four salts with nearly degenerate d orbitals Fe's Mössbauer splittings were mostly 1.6 to 3 times too large."}, "notes": ["The gradients are for atoms at rest. Vzz is the tensor's principal value of largest size. A coupling is the size of eQVzz/h, for the isotope's tabulated quadrupole moment Q (Stone, IAEA, INDC(NDS)-0833, 2021). A site's number counts its element's sites in the structure's order.", "Spin–orbit coupling is left out, which can move the gradients at and beside Sb. In our tests it moved some heavy elements' by next to nothing, and Bi's in Bi₂Se₃ by over half.", "The gradients are those of the magnetic state, whose order, uneven filling of the orbitals or slight distortion can give a site a gradient or an asymmetry that the structure's symmetry forbids. Where it makes a site's atoms differ, the largest is given. An NQR line leaves out the hyperfine field of that order, which would split it.", "In our tests on five metals of lanthanides with 4f in the core, each relaxed in both codes, our DFT code's and VASP's gradients at atoms other than the lanthanide and Pt differed by up to a quarter, and small ones and their asymmetries by more.", "Any hyperfine field from the 4f moments of Ho is left out.", "The remaining notes are on the crystal's structure and ground state.", "Ho is calculated as trivalent, with its 4f electrons held in the core, so their moment and levels are left out. Its PAW file is pslibrary's, regenerated with an added f projector that was set by agreement with VASP.", "r²SCAN puts the magnetic metals Cr, Fe and Co too low in energy beside many of their compounds, so one that has been made can seem unstable, most of all where that element is among its competing phases.", "The ground state's values with spin–orbit coupling are our DFT code's without it, plus the changes that VASP finds in r²SCAN, since our DFT code can't add it with our PAW files that hold 4f electrons in the core.", "r²SCAN+rVV10 can give a metal moments that are too large, or that the real one lacks, and can choose the wrong order."], "caution": "Some of these results are doubtful; see the notes after them.", "values": {"sites": {"Ho1": {"Vzz_1e21_V_per_m2": null}, "Ho2": {"Vzz_1e21_V_per_m2": null}, "Fe": {"Vzz_1e21_V_per_m2": -0.75, "asymmetry": 0.0}, "Sb": {"Vzz_1e21_V_per_m2": -2.1, "asymmetry": 0.0, "Vzz_axis": "along c", "isotope": "121Sb", "quadrupole_coupling_size_MHz": 27.6, "highest_NQR_line_MHz": 8.27}}}, "structure": {"cell": {"a": 8.124, "c": 4.114}, "sites": [["Ho", "3f", 0.4011, 0, 0], ["Ho", "3g", 0.7627, 0, 0.5], ["Fe", "1a", 0, 0, 0], ["Sb", "2d", "1/3", "2/3", 0.5]], "relaxed_in": "r²SCAN+rVV10", "starting_structure": "a measured one from the Crystallography Open Database"}, "ground_state": {"method": "r²SCAN+rVV10", "program": "our DFT code", "energy_above_hull_meV_per_atom": 6, "magnetic_order_without_4f_moments": "ferrimagnetic", "kind_of_order_is_decided_in_this_method": false}, "notes_on_the_results": {"notes": ["In 10²¹ V/m², Vzz comes out as −4.69 (asymmetry 0.62) at Ho1 and +5.96 (asymmetry 0.09) at Ho2. That isn't given as a value, since the 4f electrons are frozen as a round shell, which leaves out their own gradient.", "By Löwdin's projections, Sb's p orbital along the axis of Vzz holds 1.31 electrons, and the two across it 1.29 each on average. These counts move charge from anions to cations, so they compare only between sites with like neighbours, and to about 0.03 electron. In our tests an imbalance of under 0.2 electron followed the gradient poorly.", "At Fe, a coarser mesh of k-points may change the gradient by up to a quarter, or by 0.04 × 10²¹ V/m² where it is small.", "The remaining notes are on the crystal's structure and ground state.", "The magnetic order is undecided, since the lowest states are too close to rank with confidence."]}, "run_times": {"this_property": ["Our DFT code, r²SCAN+rVV10 single point with electric field gradients, 2 runs (9 atoms, spin-polarised): 81 s (1,024 k-points) and 1.9 min (2,000 k-points) on 16 vCPUs (AMD EPYC).", "Our DFT code, r²SCAN+rVV10 single point (9 atoms, 576 k-points, spin-polarised): 64 s on 16 vCPUs (AMD EPYC).", "Together these used 69 vCPU-minutes."]}}